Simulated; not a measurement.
{"formula": "MgMnSe2", "space_group": "P-4m2", "property": "Raman spectrum", "method": {"name": "harmonic modes at Γ, from force constants by displacements in r²SCAN+rVV10, and Born charges and Raman tensors by perturbation theory in PBEsol, with Placzek's formula for a powder's areas at 532 nm and 300 K, off resonance", "program": "The DFT code, with our own scripts for the modes, their symmetries and their areas", "known_error": "In our tests on 11 magnets with a gap, ten of them with a U, half of 62 measured Raman lines were met within 1.2%, and nine in ten within 3.8%."}, "notes": ["Strongest means of largest area. Widths aren't calculated, and a narrow line may stand taller.", "At third order the DFT code takes a magnet only in a GGA without a U, whose gap is usually far too narrow, and the response may then be several times too large. So the lines' areas, the permittivity and any longitudinal frequency are unsettled, and nothing that rests on them counts as a value.", "Only a few kinds of bond are examined in naming a mode's motion, so it may also stretch others.", "Scattering by magnons is left out.", "The remaining notes are on the crystal's structure and ground state.", "Without a U, the gap in r²SCAN+rVV10 of a compound with moments on an open d shell can be several times too narrow.", "r²SCAN+rVV10 can choose the wrong magnetic order, or give one to a crystal that really has none."], "caution": "Some of these results are doubtful; see the notes after them.", "values": {"lines_allowed_by_symmetry": 6, "strongest_line_cm-1": null, "strongest_line_percent_of_area": null, "strongest_line_efficiency_1e-9_per_cm_per_sr": null, "total_efficiency_1e-9_per_cm_per_sr": null, "lines": [{"frequency_cm-1": 72, "symmetry": "E", "area_percent_of_strongest": null, "kinetic_energy_and_motion": "Se 65%, Mn 21%"}, {"frequency_cm-1": 173, "symmetry": "A1", "area_percent_of_strongest": null, "kinetic_energy_and_motion": "Se 100%"}, {"frequency_cm-1": 215, "symmetry": "B2", "area_percent_of_strongest": null, "kinetic_energy_and_motion": "Mn 74%, Se 26%; stretches Mn–Se"}, {"frequency_cm-1": 219, "symmetry": "E", "area_percent_of_strongest": null, "kinetic_energy_and_motion": "Mn 56%, Se 44%; stretches Mn–Se"}, {"frequency_cm-1": 275, "symmetry": "E", "area_percent_of_strongest": null, "kinetic_energy_and_motion": "Mg 76%, Se 24%; stretches Mg–Se"}, {"frequency_cm-1": 297, "symmetry": "B2", "area_percent_of_strongest": null, "kinetic_energy_and_motion": "Mg 90%; stretches Mg–Se"}], "optical_modes_by_where_symmetry_allows_them": {"Raman": "A1", "Raman and infrared": "2B2 + 3E"}, "mean_electronic_permittivity_in_PBEsol": null}, "structure": {"cell": {"a": 4.152, "c": 5.878}, "sites": [["Mg", "1a", 0, 0, 0], ["Mn", "1c", 0.5, 0.5, 0.5], ["Se", "2g", 0, 0.5, 0.255]], "relaxed_in": "r²SCAN+rVV10", "starting_structure": "a calculated one, made by putting other elements into a structure from the Materials Project or the Crystallography Open Database and relaxing it with the learned potential PET-OMat"}, "ground_state": {"method": "r²SCAN+rVV10", "program": "dft", "energy_above_hull_meV_per_atom": 29, "magnetic_order": "antiferromagnetic"}, "notes_on_the_results": {"notes": ["By the unsettled areas, the line of largest area, at 173 cm⁻¹ and of symmetry A1, has an efficiency of 1095 × 10⁻⁹ per cm and steradian, and 64% of the area of all the transverse lines. Together, they have 1711 × 10⁻⁹ per cm and steradian.", "In the vibration at 173 cm⁻¹, with the largest move of an atom taken as 0.1 Å, the first-order changes of length include +0.06 Å for Mn–Se (2.53 Å long) and −0.06 Å for Mg–Se (2.56 Å long).", "With a least direct gap of only 2.11 eV in PBEsol, the Raman strengths are rough, and in our test a gap of 1.2 eV gave ZnO the wrong strongest line. They grow fast as a gap narrows, so any error in the gap shows in them, and a laser of 2.33 eV that is near the real gap, or above it, gives other strengths, by resonance.", "Polar modes are given at their transverse frequencies, with only the Raman area that is scattered within about 15 cm⁻¹ of those. Their longitudinal and oblique waves scatter at other frequencies, up to 333 cm⁻¹, and are left out of the lines, the total and the shares.", "A separate calculation of its harmonic spectrum, by frozen waves, found no imaginary mode at its own wavevectors."]}, "run_times": {"this_property": ["r²SCAN+rVV10 finite-difference Γ-point phonons with their ground state (8 atoms, 75 k-points, spin-polarised): 41 s on 16 vCPUs (AMD EPYC).", "PBEsol single point, 3 runs (8 atoms, spin-polarised): from 9 s (75 k-points) to 20 s (200 k-points) on 4 vCPUs (Intel Xeon), summing to 40 s.", "PBEsol DFPT Raman tensors and χ⁽²⁾ with their ground state (8 atoms, 4×4×4 k-mesh, 6×6×6 non-uniform k-mesh for the field's response in a reduced basis, spin-polarised): 13 min on 16 vCPUs (Intel Xeon).", "PBEsol DFPT permittivity and Born charges with their ground state (8 atoms, 75 k-points, further k-points of its own for the field's response, spin-polarised): 19 s on 16 vCPUs (Intel Xeon).", "PBEsol single point with band energies, 4 runs (8 atoms, 200 k-points, spin-polarised): from 19 s (bands at 6 k-points) to 40 s (bands at 51 k-points) on 4 vCPUs (Intel Xeon), summing to 1.8 min.", "Together these used 3.8 vCPU-hours."]}}